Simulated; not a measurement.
{"conductor": "NiSi2 (fluorite)", "space_group": "Fm-3m (225)", "shape": "a free-standing wire along [110]", "atoms_in_the_bare_cut's_repeat": "Ni5Si10", "nominal_diameter_nm_at_r²SCAN's_lattice": 0.81, "series": ["The wires of NiSi2 (fluorite) along [110]", "Conductors' bare wires of about 0.8 nm in diameter"], "about": "The ballistic conductance counts the channels that are open along the current, with the atoms at rest. It's the most that this perfect periodic structure could pass, with ideal contacts, and isn't a resistivity: a real line conducts far less once it's longer than a mean free path, and roughness can scatter its surface's states most.", "method": "Plane-wave PAW DFT in VASP, in r²SCAN, PBEsol and RPBE, at 450 eV, with the datasets Si and Ni, about 11 Å of vacuum and no dipole correction. The structure is r²SCAN's, and in PBEsol and RPBE it's scaled evenly to that method's own bulk volume, without being relaxed again. The self-consistent run, which gives the work function, has a Gaussian smearing of 0.06 eV, and k-points that span 60 Å or more. In its fixed potential we took the bands and their slopes at 43 k-points in r²SCAN, on a mesh that is 3 times as fine near the Fermi level. Our own script then continued each level linearly across its cell of that mesh, found the chemical potential at 300 K, and averaged the number of open channels over the electrons' energies. The bulk's values are calculated likewise, along the same direction. The nominal diameter and cross-section are those of a cylinder that holds the conductor's atoms at the bulk's mean volume for an atom. The excess energy is at 0 K, over as much of the bulk crystal as its atoms make. 1 fΩ m² is 10⁻¹⁵ Ω m², and one quantum is 77.5 µS.", "structure_found_by": "Of the round cuts of about this diameter through the crystal, we took the one that breaks the fewest bonds for its girth and keeps near the formula, by a count of bonds and not by DFT. It keeps r²SCAN's bulk lattice along its axis, in the shortest repeat. PBEsol relaxed all its atoms, both as cut and from a shaken start with no symmetry. The shaken one ended no lower, to within 6 meV, so r²SCAN then relaxed the other. Longer repeats and other packings weren't searched, so it needn't be the lowest form, and a real wire might reconstruct or break up. r²SCAN's relaxation has 0.1 eV of smearing, and k-points that span 40 Å or more. With those it also tried a start with parallel moments and one with mixed signs. No moment of 0.1 μB stayed that lowers the cell by 3 meV. r²SCAN's final run at that structure had no spin and a conductance along [110] of 0.606 per fΩ m². Another start ended 4 meV lower, with a largest moment of 0.07 μB and a conductance along [110] of 0.631 per fΩ m². On k-points that span 150 Å, a new start gained 6.2 meV at best. We then relaxed it once more, from that other start, with those k-points and the final run's smearing, and with each stage taking the last one's density. It then lay 16 meV below the first of those two states. The results are all at this last structure, where the other methods have no spin, unless a start from r²SCAN's moments, scaled up, ended over 3 meV lower, and a gain of under 30 meV held on denser k-points. Another magnetic order may be lower still.", "tests": "Our sums gave free electrons' exact conductance within 1% in one, two and three dimensions, but they can miscount at a node or a small gap, usually upwards, unless the mesh there is very fine. Several metals' bulk conductances are within about 1% of those that a second code, our DFT code, gave by another method, and CoSi's and CuAl2's within 3%. A finer mesh moved most tested bulks' by at most about 1%. In six wires, of Cu, Ru, Mo, NiAl, CoSi and NbAs, a cutoff of 600 eV, 5 Å more vacuum or denser k-points in the self-consistent run moved r²SCAN's conductance by at most 1.3%, its excess energy by 0.2% and its work function by 0.09 eV (2%). Two other settings matter more. ", "lab_check": "The conductance hasn't been checked against measurements. The work functions missed our check, on 24 clean faces of ten elements, in films of 1.5 nm or more, against Derry, Kern and Worth's recommended values (as arXiv:1902.07811 quotes them). On average r²SCAN's were 0.28 eV (5.9%) off, PBEsol's 0.20 eV (4.2%) and RPBE's 0.41 eV (8.7%), mostly too low, where our mark was 5%. Their changes between faces were 38 to 43% off, against a mark of 35%, though about 89% had the right sign.", "doubts": ["Some of these results are doubtful; see the notes after them."], "results": {"r²SCAN": {"ballistic_conductance_along": {"[110]": {"in_quanta_of_2e2_over_h": 3.84, "per_area_of_the_cross_section_per_fOhm_m2": 0.58, "the_bulk's_per_fOhm_m2": 0.551, "over_the_bulk's": 1.05, "quanta_with_the_chemical_potential_shifted_by_eV": {"-0.2": 3.05, "-0.1": 3.44, "+0.1": 5.27, "+0.2": 4.69}, "percent_in_the_up_spin": 56, "conductivity_over_the_bulk's_if_all_states_had_one_lifetime": 0.958}}, "density_of_states_at_the_chemical_potential_per_eV_and_atom_of_the_conductor": 0.345, "the_bulk's_density_of_states": 0.272, "work_function_eV": 4.7, "excess_energy_eV_per_atom": 0.664, "excess_energy_per_nominal_surface_J_m2": 1.65, "moments_in_the_atoms'_spheres_muB": {"least": -0.01, "most": 0.09, "sum": 0.12}}, "PBEsol": {"lengths_scaled_by": 1.0016, "ballistic_conductance_along": {"[110]": {"in_quanta_of_2e2_over_h": 4.06, "per_area_of_the_cross_section_per_fOhm_m2": 0.613, "the_bulk's_per_fOhm_m2": 0.584, "over_the_bulk's": 1.05, "quanta_with_the_chemical_potential_shifted_by_eV": {"-0.2": 3.0, "-0.1": 3.02, "+0.1": 5.45, "+0.2": 4.97}, "conductivity_over_the_bulk's_if_all_states_had_one_lifetime": 0.785}}, "density_of_states_at_the_chemical_potential_per_eV_and_atom_of_the_conductor": 0.717, "the_bulk's_density_of_states": 0.29, "work_function_eV": 4.64, "excess_energy_eV_per_atom": 0.698, "excess_energy_per_nominal_surface_J_m2": 1.73}, "RPBE": {"lengths_scaled_by": 1.0172, "ballistic_conductance_along": {"[110]": {"in_quanta_of_2e2_over_h": 4.0, "per_area_of_the_cross_section_per_fOhm_m2": 0.585, "the_bulk's_per_fOhm_m2": 0.595, "over_the_bulk's": 0.983, "quanta_with_the_chemical_potential_shifted_by_eV": {"-0.2": 3.01, "-0.1": 3.12, "+0.1": 5.44, "+0.2": 5.16}, "percent_in_the_up_spin": 56, "conductivity_over_the_bulk's_if_all_states_had_one_lifetime": 0.748}}, "density_of_states_at_the_chemical_potential_per_eV_and_atom_of_the_conductor": 0.502, "the_bulk's_density_of_states": 0.3, "work_function_eV": 4.51, "excess_energy_eV_per_atom": 0.52, "excess_energy_per_nominal_surface_J_m2": 1.25, "moments_in_the_atoms'_spheres_muB": {"least": -0.01, "most": 0.06, "sum": 0.09}, "another_state_of_the_spins": {"from": "a run with no spin, so the values above are from larger starting moments", "the_cell's_energy_over_the_state_above_eV": 0.005, "moments_muB": "none", "check": "With k-points that span 150 Å, starting from larger moments lowered the cell by 5.95 meV at best, perhaps in another state. That is over 3 meV, so the lower state is taken.", "conductance_per_area_per_fOhm_m2": {"[110]": 0.598}}}}, "agreement_on_the_conductance_per_area": {"[110]": {"range_across_methods_as_percent_of_their_mean": 5, "it_is": "within 3% of the bulk's in at least one method"}}, "inside_the_wire": {"about": "In r²SCAN. The shares of the conductance along [110] weigh each state by its projections on the atoms' spheres, which favour d orbitals.", "a_bond_joins_atoms_of_the_ideal_cut_within_A": 2.8, "percent_of_the_bulk's_bonds_lost": 30, "mean_change_in_a_bond's_length_percent": -1.9, "widest_distance_across_between_nuclei_A": 6.7, "percent_of_atoms_that_lost_a_bond": 80, "percent_of_the_conductance_on_those": 86}, "structure_in_r²SCAN": {"repeat_A": [[3.8064, 0.0, 0.0]], "currents'_directions": {"[110]": [1.0, 0.0, 0.0]}, "atoms_A": [["Ni", 0.0, 4.488, 6.806], ["Si", 0.0, 4.482, 9.082], ["Si", 1.903, 5.55, 7.451], ["Si", 0.0, 2.271, 7.37], ["Si", 1.903, 3.523, 5.677], ["Ni", 1.903, 5.572, 9.75], ["Ni", 0.0, 2.318, 9.677], ["Si", 1.903, 3.353, 10.429], ["Ni", 1.903, 1.455, 6.588], ["Si", 1.903, 1.379, 8.857], ["Si", 0.0, 6.628, 5.855], ["Si", 0.0, 4.623, 4.434], ["Ni", 1.903, 7.601, 6.606], ["Si", 0.0, 6.875, 10.116], ["Si", 1.903, 7.756, 8.864]]}, "notes_on_the_results": {"doubts": ["It has moments in r²SCAN, unlike the bulk in these runs. r²SCAN tends to overestimate a metal's moments, so they may be too large or spurious.", "Only r²SCAN's and RPBE's values are of a state with spin, as the other methods' final runs have none, which is part of their spread.", "In r²SCAN two starts ended in different states of the spins, and this is the lowest that we found.", "In RPBE two starts ended in different states of the spins. "]}, "run_times": ["r²SCAN relaxation of a bulk crystal, in VASP, 2 runs (3 atoms): 15 to 37 s each on 16 vCPUs (Intel Xeon).", "r²SCAN bands of a bulk crystal, in VASP (3 atoms): 272 s on 32 vCPUs (AMD EPYC).", "PBEsol relaxation of a bulk crystal, in VASP, 2 runs (3 atoms): 10 to 131 s each on 16 vCPUs (AMD EPYC, Intel Xeon).", "PBEsol bands of a bulk crystal, in VASP (3 atoms): 109 s on 32 vCPUs (AMD EPYC).", "RPBE relaxation of a bulk crystal, in VASP, 2 runs (3 atoms): 12 to 18 s each on 16 vCPUs (AMD EPYC).", "RPBE bands of a bulk crystal, in VASP (3 atoms): 127 s on 32 vCPUs (AMD EPYC).", "PBEsol relaxation of a wire, in VASP, 2 runs (15 atoms): 115 to 317 s each on 32 vCPUs (AMD EPYC, Intel Xeon).", "r²SCAN relaxation of a wire, in VASP (15 atoms): 188 s on 32 vCPUs (AMD EPYC).", "r²SCAN single point of a wire, in VASP, 8 runs (15 atoms): 78 to 599 s each on 32 vCPUs (AMD EPYC, Intel Xeon).", "r²SCAN bands of a wire, in VASP, 2 runs (15 atoms): 500 to 1,046 s each on 32 vCPUs (AMD EPYC).", "r²SCAN single point of a bulk crystal, in VASP (3 atoms): 157 s on 16 vCPUs (Intel Xeon).", "PBEsol bands of a wire, in VASP, 2 runs (15 atoms): 215 to 275 s each on 32 vCPUs (AMD EPYC, Intel Xeon).", "PBEsol single point of a bulk crystal, in VASP (3 atoms): 83 s on 16 vCPUs (AMD EPYC).", "RPBE bands of a wire, in VASP, 3 runs (15 atoms): 203 to 582 s each on 32 vCPUs (AMD EPYC, Intel Xeon).", "RPBE single point of a bulk crystal, in VASP (3 atoms): 55 s on 16 vCPUs (AMD EPYC).", "r²SCAN relaxation and then bands of a wire, in VASP (15 atoms): 3,089 s on 32 vCPUs (AMD EPYC).", "PBEsol single point of a wire, in VASP (15 atoms): 72 s on 32 vCPUs (Intel Xeon).", "RPBE single point of a wire, in VASP, 4 runs (15 atoms): 79 to 242 s each on 32 vCPUs (AMD EPYC, Intel Xeon)."]}